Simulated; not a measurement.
{"title": "I* + H* → HI(g), at facing atoms of two dimer rows (Si–I and Ge–H) on Si(001)-2×1", "sort": "recombinative desorption", "process": "epitaxy on Si from the vapour, or its doping, pretreatment or contamination", "equation": "I* + H* → HI(g)", "surface": "Si(001)-2×1: rows of dimers, eight to a cell. It is clean but for the reacting site. The site is facing atoms of two dimer rows (Si and Ge), of which the first bears I and the second H. In the equation, * marks a group on the surface.", "series": [{"series": "recombinative desorption, as the reaction changes (crystal: Si; face: (001)-2×1; cover of the other sites: none; site: facing atoms of two dimer rows; site's atoms: Si and Ge)", "what_changes": "the reaction", "here": "I* + H* → HI(g), at facing atoms of two dimer rows (Si–I and Ge–H)"}, {"series": "recombinative desorption, as the site changes (reaction: I* + H* → HI(g); crystal: Si; face: (001)-2×1; cover of the other sites: none; site's atoms: Si and Ge)", "what_changes": "the site", "here": "at facing atoms of two dimer rows (Si–I and Ge–H)"}, {"series": "recombinative desorption, as the site's atoms change (reaction: I* + H* → HI(g); crystal: Si; face: (001)-2×1; cover of the other sites: none; site: facing atoms of two dimer rows)", "what_changes": "the site's atoms", "here": "at facing atoms of two dimer rows (Si–I and Ge–H)"}, {"series": "recombinative desorption, as the cover of the other sites changes (reaction: I* + H* → HI(g); crystal: Si; face: (001)-2×1; at facing atoms of two dimer rows (Si–I and Ge–H))", "what_changes": "the cover of the other sites", "here": "none"}], "method": {"slab": "The slab has 7 atomic layers, and was built at the bulk's r²SCAN+rVV10 lattice constants. Its lowest two layers are held, as is the underside's ending of H. The top's reconstruction and cover were chosen, and weren't tested against others. For this record DFT relaxed all but the 64 held atoms of the slab's 146 (GeSi₁₁₁H₃₃I), in a periodic cell of 15.37 by 15.37 Å at 90° (2.36 nm²) that is 25 Å high.", "dft": "Plane-wave PAW DFT in our DFT code, with a cutoff of 510 eV (around which the plane waves fade out), the single k-point (0.25, 0.25), Gaussian smearing of 0.02 eV and a dipole correction. Each gas is one molecule in a box, at the same cutoff. Structures were converged on r²SCAN+rVV10's own forces, to 0.03 eV/Å unless a doubt says otherwise, by our optimiser, in which a learned potential only chooses the next point. Each energy is then a single point with a search for lower electronic states, magnetic ones included. The values in HSE06-D3(BJ), rev-vdW-DF2 and RPBE are such single points on r²SCAN+rVV10's structures, and not those methods' own minima or saddles. RPBE has no dispersion term, so can put a state that dispersion binds, as it does a large adsorbed molecule, far too high.", "search": "Paths were searched with the potential PET-MAD (PET-MAD-S 1.6, learned from r²SCAN without spin), with D3(BJ) added. From 1 choice of reacting atoms it relaxed 80 poses with the bonds half made, tried to climb from 3 of them to saddles, and drove the bonds from 10 other starts, and found 10 paths, repeats included. One of the lowest paths was then tried in DFT. A lower path, or another reaction altogether, may exist.", "zero_point_terms": "They are harmonic, from the vibrations of 10 atoms at and around the reacting bonds, with all the others held. Each is for r²SCAN+rVV10's own states, and needn't suit a method whose value is between others."}, "known_errors": ["This sort of step missed our check against measurements. Against 6 measured barriers to the desorption of H₂ from Si, Ge and diamond, and of HCl and HBr from Ge, with zero-point terms added and the lowest of our mechanisms for each, r²SCAN+rVV10 was off by 0.33 eV on average (15% of their mean size), and too high in 4. On the same structures the error was 0.34 eV (15%) in HSE06-D3(BJ), 0.43 eV (19%) in rev-vdW-DF2, 0.49 eV (21%) in RPBE. Of 8 differences over 0.3 eV between those cases, r²SCAN+rVV10 had the right sign in 8, and was off by 0.63 eV (39%) on average. Most of the references rest on desorption peaks with an assumed prefactor, and are uncertain by about 15%. The largest misses, on diamond, are each for one mechanism. ", "In 94 random steps of this kind, a second search with two to four times the tries found a path more than 0.1 eV lower, or one with no barrier, in 6, where barriers averaged 1.0 eV. Six slower ones hadn't ended, and neither search can find a mechanism that wasn't among its routes.", "On our structures, mostly of non-metals, VASP's single points repeated 133 of r²SCAN+rVV10's barriers to 0.008 eV on average (1% of their mean size), and 159 reaction energies to 0.012 eV (1%). A finer k-mesh moved such values by under 0.01 eV on average (under 1%), and by 0.17 eV at most.", "Energies are electronic ones, extrapolated to no smearing, with no zero-point, thermal or entropy terms and no spin–orbit coupling. They hold for this slab and coverage, and the slab's size wasn't varied for this case."], "doubts": ["Some of these results are doubtful; see the notes after them."], "reacting_bonds": {"site_and_mechanism": "the two groups join and leave", "bonds_to_form": ["I145–H146"], "bonds_to_break": ["Ge10–H146"], "bonds_free_to_break_or_stay": ["Si11–I145"]}, "outcome": "No saddle was found. The atoms were dragged into the product's bonding, and fell out of it when they were let go. So as far as it was followed, the step needs only the rise to the products apart. The rest of the way to the gas wasn't calculated.", "values": [{"quantity": "rise with no saddle", "definition": "The energy of the products apart less that of the surface before the step. r²SCAN+rVV10 found no saddle on the way. The other methods didn't test for one.", "eV": {"r²SCAN+rVV10": 2.4, "HSE06-D3(BJ)": 2.4, "rev-vdW-DF2": 1.88, "RPBE": 1.47}, "agreement": "The slab's 3 methods with dispersion span 0.52 eV, or 22% of r²SCAN+rVV10's value.", "zero_point_term_to_add_eV": {"r²SCAN+rVV10": -0.1}}, {"quantity": "reaction energy", "definition": "The energy of the products apart less that of the surface before the step. It's negative where the step releases energy. The surface after is the lowest of 3 relaxed forms.", "eV": {"r²SCAN+rVV10": 2.4, "HSE06-D3(BJ)": 2.4, "rev-vdW-DF2": 1.88, "RPBE": 1.47}, "agreement": "The slab's 3 methods with dispersion agree on the sign, and span 0.52 eV, or 22% of r²SCAN+rVV10's value. RPBE, without dispersion, has the same sign as r²SCAN+rVV10.", "zero_point_term_to_add_eV": {"r²SCAN+rVV10": -0.1}}], "notes": ["HSE06-D3(BJ)'s values are less sure, since the program warned of the surface before the step and the surface after the step (dispersion reference change)."], "states": {"about": "All of these are r²SCAN+rVV10's, unless a key names another method. An atom's number is its place in the cell, and a bonded neighbour is any atom within about 1.3 times the sum of the covalent radii, which at a saddle can be a mere contact. Energies count from the surface before the step, with any arriving gas far away. Stiff vibrations are the harmonic ones above 1300 cm⁻¹, of the atoms around the reacting bonds alone. Bader's charges are left out where their basins were doubtful, and on a slab with covalent bonds between like atoms, where their signs can mislead. Löwdin's are on another scale, and are too positive by the electrons that their orbitals miss, as their mean shows. Atoms' moments are Hirshfeld's. A slab's gap and edges are those of the whole thin slab at its k-points, surface states and underside included, so they aren't the material's own. Those points omit Γ, so they can overstate even the slab's gap, and serve only to compare states. Where a molecule has no bound empty level, its LUMO is a state of its box. The dipole is the whole cell's, and is positive where its positive end is on top.", "in_order": [{"state": "the surface before the step", "is": "a minimum", "energy_eV": 0.0, "lengths_Å": {"I145–H146": 3.82, "Ge10–H146": 1.53, "Si11–I145": 2.48}, "stiff_vibrations_per_cm": [2088], "bonded_neighbours_Å": {"Ge10": "H146 1.53, Si26 2.40, Si22 2.40, Si9 2.43", "Si11": "Si23 2.36, Si27 2.36, Si12 2.40, I145 2.48", "I145": "Si11 2.48", "H146": "Ge10 1.53"}, "loewdin_charges_e": {"Ge10": 0.07, "Si11": 0.18, "I145": -0.1, "H146": 0.0, "mean of all atoms": 0.04}, "moments_muB": {"cell": 0.0, "Si9": 0.58, "Si12": -0.57}, "gap_eV": {"r²SCAN+rVV10": 0.6, "HSE06-D3(BJ)": 0.93}, "band_edges_from_the_vacuum_eV": {"r²SCAN+rVV10": {"highest_filled": -5.25, "lowest_empty": -4.65}, "HSE06-D3(BJ)": {"highest_filled": -5.4, "lowest_empty": -4.47}}, "dipole_e_Å": -0.31}, {"state": "the path's start", "is": "a minimum", "energy_eV": 0.0, "lengths_Å": {"I145–H146": 3.81, "Ge10–H146": 1.53, "Si11–I145": 2.48}}, {"state": "the path's end", "is": "no minimum, but the point to which the atoms were dragged", "energy_eV": 2.21, "lengths_Å": {"I145–H146": 1.62, "Ge10–H146": 3.39, "Si11–I145": 4.54}}, {"state": "the surface after the step", "is": "a minimum", "bonded_neighbours_Å": {"Ge10": "Si9 2.45, Si22 2.47, Si26 2.47", "Si11": "Si27 2.33, Si23 2.33, Si12 2.34"}, "loewdin_charges_e": {"Ge10": -0.16, "Si11": 0.24, "mean of all atoms": 0.04}, "gap_eV": {"r²SCAN+rVV10": 0.59, "HSE06-D3(BJ)": 0.97}, "band_edges_from_the_vacuum_eV": {"r²SCAN+rVV10": {"highest_filled": -5.33, "lowest_empty": -4.74}, "HSE06-D3(BJ)": {"highest_filled": -5.49, "lowest_empty": -4.53}}, "dipole_e_Å": -0.3}, {"state": "the leaving gas", "is": "a molecule of HI", "lengths_Å": {"I145–H146": 1.61}, "stiff_vibrations_per_cm": [2318], "bonded_neighbours_Å": {"I145": "H146 1.61", "H146": "I145 1.61"}, "loewdin_charges_e": {"I145": -0.04, "H146": 0.11, "mean of all atoms": 0.04}, "homo_lumo_gap_eV": {"r²SCAN+rVV10": 5.61, "HSE06-D3(BJ)": 6.19}}]}, "structures": {"about": "Positions in Å of the reacting groups and the atoms that hold them, with the vacuum along +z. The slab is periodic in its plane, so two bonded atoms may be printed a cell apart. The minima and saddles are r²SCAN+rVV10's.", "the path's start": "Si9 0.63 7.69 14.92; Ge10 3.06 7.69 15.05; Si11 8.32 7.69 14.92; Si12 10.72 7.69 14.95; Si22 3.75 5.78 13.76; Si23 7.80 5.69 13.78; Si26 3.75 9.60 13.76; Si27 7.80 9.69 13.78; I145 7.37 7.69 17.20; H146 3.64 7.69 16.46", "the surface after the step": "Si9 0.97 7.69 14.56; Ge10 3.26 7.69 15.41; Si11 8.68 7.69 14.53; Si12 10.90 7.69 15.26; Si22 3.75 5.87 13.81; Si23 7.79 5.66 13.80; Si26 3.75 9.51 13.81; Si27 7.79 9.72 13.80"}, "notes_on_the_results": {"doubts": ["A further relaxation, which began with an unpaired electron on each lone dangling bond, lowered the surface before the step by 0.28 eV in r²SCAN+rVV10, and the values use that form. The way to it wasn't calculated, and any other state with two such bonds may be too high by about as much."]}, "run_times": ["relaxations with the learned potential PET-MAD and D3(BJ) (146 atoms): 97 s on 8 vCPUs (Intel Xeon).", "r²SCAN+rVV10 relaxation in our DFT code, with the learned potential PET-MAD choosing the steps, 9 runs (144 to 148 atoms): 102 to 295 s each on 16 vCPUs (AMD EPYC, Intel Xeon).", "r²SCAN+rVV10 single point in our DFT code, with a search for lower electronic states, 11 runs (144 to 146 atoms): 163 to 687 s each on 16 vCPUs (AMD EPYC, AMD EPYC 9755, Intel Xeon).", "search for the step's paths with the learned potential PET-MAD and D3(BJ) (146 atoms): 679 s on 16 vCPUs (Intel Xeon).", "r²SCAN+rVV10 search for saddles and their ends in our DFT code, with the learned potential PET-MAD choosing the steps (146 atoms): 5,827 s on 16 vCPUs (AMD EPYC).", "r²SCAN+rVV10 relaxation of a molecule in our DFT code, with the learned potential PET-MAD choosing the steps (2 atoms): 15 s on 8 vCPUs (AMD EPYC).", "r²SCAN+rVV10 single point of a molecule in our DFT code, with a search for lower electronic states (2 atoms): 23 s on 8 vCPUs (AMD EPYC).", "rev-vdW-DF2 single point of a molecule in our DFT code, with a search for lower electronic states (2 atoms): 15 s on 8 vCPUs (Intel Xeon).", "RPBE single point of a molecule in our DFT code, with a search for lower electronic states (2 atoms): 7 s on 8 vCPUs (Intel Xeon).", "HSE06-D3(BJ) single point of a molecule in our DFT code, with a search for lower electronic states (2 atoms): 16 s on 8 vCPUs (Intel Xeon).", "rev-vdW-DF2 single point in our DFT code, with a search for lower electronic states, 2 runs (144 to 146 atoms): 121 to 418 s each on 16 vCPUs (Intel Xeon, Intel Xeon 6975P-C).", "RPBE single point in our DFT code, with a search for lower electronic states, 2 runs (144 to 146 atoms): 55 to 145 s each on 16 vCPUs (AMD EPYC).", "HSE06-D3(BJ) single point in our DFT code, with a search for lower electronic states, 2 runs (144 to 146 atoms): 22 to 24 s each on one H100.", "r²SCAN+rVV10 force constants by finite differences in our DFT code, 2 runs (144 to 146 atoms): 668 to 5,482 s each on 16 vCPUs (AMD EPYC, Intel Xeon).", "r²SCAN+rVV10 force constants by finite differences in our DFT code (2 atoms): 30 s on 8 vCPUs (Intel Xeon)."]}